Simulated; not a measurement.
{"formula": "KNa2At3", "space_group": "I4/mmm", "property": "effective masses", "method": {"name": "r²SCAN+rVV10 without spin–orbit coupling or phonons, as the bare bands' conductivity masses, averaged over each edge's carriers at 300 K", "program": "The DFT code and BoltzTraP2 26.3.1", "known_error": "Without spin–orbit coupling, masses in compounds of Tl, Pb, Bi, Po or At can be far off, and in our tests on two lead chalcogenides were about four times the measured ones or more."}, "notes": ["A carrier's mass is the harmonic mean over directions.", "The distance to the next band is the least at one k-point, among the states within 0.1 eV of the edge.", "Spin–orbit coupling on its heavy atoms can change the masses markedly.", "Spin–orbit coupling splits a degenerate valence top, and can make the holes' density-of-states mass lighter.", "The remaining notes are on the crystal's structure and ground state.", "Nearly all the compounds of At from which the hull is built are copies of like elements' compounds, so a missing competing phase is likelier than usual.", "Spin–orbit coupling, left out unless a result names it, is strong in At. In our r²SCAN tests it raised four astatides' formation energies by 0.2 eV per At atom, lowered KAtF₄'s by as much, and narrowed the astatides' gaps by up to 0.9 eV.", "The gap in r²SCAN+rVV10 is typically 20 to 30% too narrow, by our tests.", "With spin–orbit coupling a gap in r²SCAN+rVV10 is usually too narrow, so it needn't be nearer the real one than the gap without."], "structure": {"cell": {"a": 4.837, "c": 20.273}, "sites": [["K", "2a", 0, 0, 0], ["Na", "4e", 0, 0, 0.3332], ["At", "2b", 0, 0, 0.5], ["At", "4e", 0, 0, 0.1726]], "relaxed_in": "r²SCAN+rVV10", "starting_structure": "a guess, made by putting other elements into another crystal's structure, with its cell estimated from like compounds, by learned potentials and a fit to DFT's volumes"}, "values": {"electron_mass_mₑ": 0.24, "electron_density_of_states_mass_mₑ": 0.23, "effective_density_of_conduction_states_at_300_K_per_cm3": 2.8e+18, "conduction_bottom_at": "Γ", "distance_to_the_next_conduction_band_eV": 1.72, "hole_mass_mₑ": 1.9, "hole_masses_by_direction_mₑ": {"in the ab plane": 1.9, "along c": 2.0}, "hole_density_of_states_mass_mₑ": 3.2, "effective_density_of_valence_states_at_300_K_per_cm3": 1.5e+20, "valence_top_at": "Γ", "distance_to_the_next_valence_band_eV": 0.0}, "ground_state": {"method": "r²SCAN+rVV10", "program": "dft", "energy_above_hull_meV_per_atom": 22, "magnetic_order": "none"}, "notes_on_the_results": {"notes": ["Two bands meet at the valence top, to within 5 meV."]}, "run_times": {"this_property": ["r²SCAN+rVV10 single point with band energies, 2 runs (6 atoms, 75 k-points): 13 s (bands at 30 k-points) and 18 s (bands at 55 k-points) on 4 vCPUs (Intel Xeon).", "r²SCAN+rVV10 single point with band energies, 4 runs (6 atoms, 75 k-points): from 13 s (bands at 119 k-points) to 21 s (bands at 320 k-points) on 16 vCPUs (Intel Xeon), summing to 64 s.", "BoltzTraP2, band interpolation and Boltzmann transport (6 atoms, 6 bands, 417 irreducible k-points): 16 s on 4 vCPUs (AMD EPYC).", "Together these used 20 vCPU-minutes."]}}